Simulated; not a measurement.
{"property": "the formation energy and dipole of a step, from a vicinal face", "crystal": "fcc Pt", "terrace": "(111)", "step": "the B step (close-packed, with a triangular microfacet)", "vicinal_face": "(331)", "PBEsol_sizes_ang": {"terraces' width": 5.6, "step's period": 2.77, "step's height": 2.26}, "series": ["The B step (close-packed, with a triangular microfacet) on Pt(111), by the terraces' width", "The B step (close-packed, with a triangular microfacet) between (111) terraces, on the (331) faces of fcc crystals, by the crystal"], "method": "Plane-wave PAW DFT in VASP 6.6.1, in r²SCAN+rVV10, PBEsol, RPBE and LDA, with the dataset Pt (made for PBE), a cutoff of 400 eV and 0.3 eV of first-order Methfessel–Paxton smearing, from which the energies are extrapolated to none. In rVV10, b is 11.95. PBEsol relaxed the atoms, keeping their symmetry, until no force passed 0.005 eV/Å, with rough real-space projectors and 48 k-points in the whole zone. Each method's energy is a single point on that structure, stretched to the method's own bulk lattice, on 240 k-points in PBEsol and as dense a mesh in the others. Each slab's energy includes a small correction for the truncation of its Ewald sum. The runs have no spin. There is no spin–orbit, zero-point or thermal term. No reconstruction was tried, though some real faces and edges have one.", "definitions": "A vicinal face is a regular staircase of terraces and steps, each one layer high. The step's energy is the face's energy less that of its terraces, for each period or length of step, so it includes the steps' interaction at this spacing. The terraces' part is read from a straight line through the energies of relaxed flat slabs of 4 to 11 layers, whose single points have 1600 k-points, at as many Pt atoms for the area projected on the terrace. That fit, and the mean that gives the terrace's work function, weight the thicker slabs more. The dipole is the fall in the work function from the flat terrace's, times the face's area for each period of step and the vacuum's permittivity, and is positive with its positive end outward. Each slab was cut from the bulk crystal with a centre of inversion, so that its two faces are alike, and no atom is held. Lengths are in Å, and atoms are listed from the outermost in. Neighbours are those within 3.32 Å as cut. An atom's move and the mean change in its distances to them are from the slab as cut. Its d centre is the mean energy of its filled d states, relative to the Fermi level.", "known_errors": "This method missed our check against 13 measured step energies, some of which are free energies at high temperature. r²SCAN+rVV10's median error was 17% (PBEsol 11%, LDA 14%, RPBE 41%), within our mark of 20%, but only 61% of clearly different pairs came in the right order, where we asked for 80%. Its eight values on Cu, Ag, Pt and Pb were all within 20%, and two on TiN(100) within 31%. On Nb(110) it was five times the measured value, whose surface probably held oxygen. Its dipoles were 28% under the measured one on Cu(111), and 76% under on Pt(111). In PBEsol tests, steps' energies on Cu(111), Cu(100), Ru(0001), Mo(110) and Ir(111) stayed within ±1.5% in slabs 16 to 24 Å thick. Al's were up to 17% higher at 18 Å than at 24 Å with a denser k-mesh and wider smearing, and their dipoles were up to 3.5 times as large, or of the other sign. From 24 to 36 Å, four of Al's then stayed within ±3%, though their dipoles still moved by 10 to 28%. One on Ir(110) varied by ±9% from 18 to 30 Å, one on Pb(100) by ±10% from 18 to 24 Å, and one on Pb(111) by ±13% from 18 to 36 Å. On wide terraces of Cu and Ag, a k-mesh 1.7 times as dense each way moved them by 1 to 3%. Relaxing in each method moved those on Cu, Ru, Mo and TiN(100) by at most 0.5%. None of 13 steps found a lower structure when shaken in a cell twice as long.", "step_energy_meV_per_period": {"r²SCAN+rVV10": 406, "PBEsol": 421, "RPBE": 291, "LDA": 451}, "step_energy_meV_per_ang": {"r²SCAN+rVV10": 145.9, "PBEsol": 152.1, "RPBE": 103.2, "LDA": 163.5}, "agreement": "The methods agree on its sign, and their range is 41% of their mean.", "changes_in_PBEsol's_energy_per_period_in_numerical_checks": {"a slab about 13 Å thick in place of 18": "-6 meV (1%)", "a k-mesh about 1.25 times as coarse each way": "-1 meV (0%)", "the two flat slabs of the nearest thicknesses in place of the line through all": "-4 meV (1%)"}, "trial_with_spin": "In r²SCAN+rVV10, on the relaxation's k-mesh and begun with 1 μB on each transition-metal atom, the thinner slab kept no moment over 0.05 μB.", "vicinal_face's_surface_energy_J_per_m2": {"r²SCAN+rVV10": 2.263, "PBEsol": 2.107, "RPBE": 1.451, "LDA": 2.284}, "vicinal_face's_work_function_eV": {"r²SCAN+rVV10": 5.43, "PBEsol": 5.45, "RPBE": 5.2, "LDA": 5.7}, "step_dipole_debye_per_period": {"r²SCAN+rVV10": 0.177, "PBEsol": 0.166, "RPBE": 0.157, "LDA": 0.161}, "change_in_PBEsol's_dipole_on_the_thinner_slab": "-0.037 debye (23%)", "in_PBEsol": {"missing_neighbours_per_period_beyond_the_terraces'": 2.0, "estimate_from_the_terrace's_energy_and_square_roots_of_neighbour_counts_meV_per_period": 570, "fall_in_the_step's_energy_by_relaxation_meV_per_period": 205, "slab": {"face": "(331)", "atoms": {"Pt": 19}, "thickness_in_the_terrace's_layers": 8.1, "cell_ang": [[2.769, 0.0, 0.0], [1.385, 6.036, 0.0], [0.0, 0.0, 28.2]], "upper_face's_atoms_that_lack_neighbours": ["Pt at 2.77 1.77 22.02; 7 neighbours; moved by +0.00 -0.13 -0.17; bonds -2.7%; d centre -2.68 eV", "Pt at 2.77 5.66 21.32; 9 neighbours; moved by +0.00 -0.06 +0.03; bonds -0.9%; d centre -2.83 eV", "Pt at 1.38 3.52 20.51; 11 neighbours; moved by +0.00 +0.03 +0.12; bonds +0.0%; d centre -3.22 eV"]}}, "terrace's_surface_energy_J_per_m2": {"r²SCAN+rVV10": 2.025, "PBEsol": 1.837, "RPBE": 1.275, "LDA": 1.993}, "terrace's_work_function_eV": {"r²SCAN+rVV10": 5.83, "PBEsol": 5.82, "RPBE": 5.54, "LDA": 6.07}, "bulk_lattices_ang": {"r²SCAN+rVV10": {"a": 3.935}, "PBEsol": {"a": 3.917}, "RPBE": {"a": 3.991}, "LDA": {"a": 3.902}}, "run_times": ["r²SCAN+rVV10 fit of a bulk lattice, in VASP (1 atoms): 153 s on 16 vCPUs (AMD EPYC).", "PBEsol fit of a bulk lattice, in VASP (1 atoms): 38 s on 16 vCPUs (AMD EPYC).", "RPBE fit of a bulk lattice, in VASP (1 atoms): 43 s on 16 vCPUs (AMD EPYC).", "LDA fit of a bulk lattice, in VASP (1 atoms): 37 s on 16 vCPUs (AMD EPYC).", "PBEsol relaxation of a slab, in VASP, 10 runs (4 to 19 atoms): 54 to 413 s each on 16 vCPUs (AMD EPYC, Intel Xeon).", "r²SCAN+rVV10 single point of a slab, in VASP, 10 runs (4 to 19 atoms): 139 to 1,301 s each on 16 vCPUs (AMD EPYC, Intel Xeon).", "PBEsol single point of a slab, in VASP, 17 runs (4 to 19 atoms): 28 to 588 s each on 16 vCPUs (AMD EPYC, Intel Xeon).", "RPBE single point of a slab, in VASP, 10 runs (4 to 19 atoms): 38 to 476 s each on 16 vCPUs (AMD EPYC, Intel Xeon).", "LDA single point of a slab, in VASP, 16 runs (4 to 19 atoms): 36 to 513 s each on 16 vCPUs (AMD EPYC, Intel Xeon)."]}